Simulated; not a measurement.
{"formula": "YbThSi2O7", "space_group": "C2", "property": "refractive index and optical absorption", "method": {"name": "r²SCAN by independent particles, moved to HSE06's gap, without excitons, local fields, phonons or spin–orbit coupling", "program": "dft", "known_error": "We have no test on compounds of ytterbium, and in our tests on 54 other crystals with direct gaps over 1.2 eV, it missed the refractive index measured below the gap by 3% on average."}, "notes": ["The onsets share the error of HSE06's gap. In our tests on two compounds of divalent ytterbium, HSE06's gap without spin–orbit coupling was 0.3 and 0.85 eV narrower than the measured one.", "HSE06 puts ytterbium's filled 4f levels too high, so a gap that starts from them is too narrow, and far too narrow with the coupling.", "The remaining notes are on the crystal's structure and ground state.", "r²SCAN binds trivalent Yb too weakly, by about 0.6 eV for each Yb atom beyond its usual error, and divalent YbCl₂ by 0.4, in our tests against measurement.", "r²SCAN puts ytterbium's filled 4f states too high, so the real gap may be much wider than r²SCAN's.", "With spin–orbit coupling a gap in r²SCAN is usually too narrow, so it needn't be nearer the real one than the gap without."], "caution": "Some of these results are doubtful; see the notes after them.", "values": {"refractive_index_at_long_wavelengths": 1.9, "electronic_permittivity": 3.62, "refractive_index_at_589_nm": 2.11, "refractive_index_at_589_nm_by_polarisation": {"nearly perpendicular to the ab plane": 1.98, "along b": 2.13, "at 6° from a": 2.21}, "birefringence_at_long_wavelengths": 0.138, "birefringence_at_589_nm": 0.231, "abbe_number": null, "onset_of_direct_absorption_at_1_per_μm_eV": 1.91, "onset_above_band_gap_eV": 0.12, "onset_of_direct_absorption_at_10_per_μm_eV": 2.5, "direct_absorption_at_589_nm_per_μm": 7.1, "efficiency_of_an_ideal_solar_cell_0.5_μm_thick_by_direct_absorption_percent": 23.6}, "structure": {"cell": {"a": 7.041, "b": 9.212, "c": 4.797, "beta": 101.31}, "sites": [["Yb", "2a", 0, 0, 0], ["Th", "2a", 0, 0.6099, 0], ["Si", "4c", 0.2146, 0.3031, 0.4162], ["O", "2b", 0, 0.3063, 0.5], ["O", "4c", 0.1275, 0.8014, 0.2875], ["O", "4c", 0.2325, 0.4482, 0.2281], ["O", "4c", 0.2381, 0.1578, 0.2312]], "relaxed_in": "r²SCAN", "starting_structure": "a calculated one from the Alexandria database"}, "ground_state": {"method": "r²SCAN", "program": "dft", "energy_above_hull_meV_per_atom": 49, "magnetic_order": "none"}, "notes_on_the_results": {"notes": ["The shift to HSE06's gap, of 1.62 eV, is probably set by d or f levels. It would then be false for the other transitions, and this spectrum far from the real one.", "Every transition is moved up by 1.62 eV, which makes the least direct gap 1.80 eV, as in HSE06. That is also its band gap, to within 0.02 eV.", "The transition across r²SCAN's least direct gap, at Γ, is forbidden or nearly so: its Kane energy 2|p|²/m is under 0.01 eV. No transition at that point up to 3.0 eV higher has a mean Kane energy of 1 eV.", "The polarisations' onsets lie close together: their spread, from where one reaches 1 per μm to where all do, is 0.03 eV.", "Up to 9 eV, the mean ε₂, smoothed by 0.1 eV, has peaks of 1.8 at 2.6 eV, 2.1 at 3.2 eV and 0.33 at 6.0 eV.", "Light of 589 nm lies above the direct gap, so the index there is the real part of a complex one, which we haven't tested and which can change fast with the wavelength. The mean index doesn't rise from 656 nm to 486, where it is 2.17 and 2.10, so it has no Abbe number.", "The mean indices, the absorption, its onsets and the efficiency are from n and k averaged over the three principal polarisations, whose permittivities are the eigenvalues of the complex tensor. The electronic permittivity is the mean of those eigenvalues in the static limit, and so needn't be the mean index squared. At 589 nm the three polarisations have indices of 1.99, 2.13 and 2.20, and coefficients 4πk/λ of 7.8, 7.1 and 6.5 per μm. Where the polarisations differ much, a real film or powder can be far from their mean, depending on its grains' size and orientation.", "Sunlight (AM1.5G) offers 20.0 mA/cm² above the band gap of 1.79 eV, of which a film 500 nm thick on a mirror, with no reflection at its front, absorbs 17.2. With only the radiative loss of a perfect absorber with that gap, a film's efficiency would be 23.6%. That is as uncertain as the absorption near the edge.", "The shift exceeds the gap that it corrects, so the strength of the absorption near the edge is uncertain. r²SCAN misplaces the f levels of Yb, so the transitions from or to them are unreliable.", "Spin–orbit coupling, which is left out, narrows the least direct gap by 0.58 eV, and may move the onsets by as much. The absorption at 589 nm could then be much stronger. A solar cell's efficiency could be far from this one."]}, "run_times": {"this_property": ["HSE06 single point (11 atoms, 96 k-points): 65 s on 16 vCPUs (Intel Xeon).", "r²SCAN single point with independent-particle optics (11 atoms, 252 k-points, 63-point k-mesh for the optics, 94 bands, k·p interpolation between the k-points): 97 s on 4 vCPUs (Intel Xeon).", "r²SCAN single point with independent-particle optics (11 atoms, 252 k-points, 1 k-point for the optics, 31 empty bands): 85 s on 4 vCPUs (Intel Xeon).", "Together these used 29 vCPU-minutes."]}}